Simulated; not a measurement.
{"formula": "Fe2Ge", "space_group": "Pnma", "property": "Bader charges", "method": {"name": "r²SCAN, with Bader's analysis of the density", "program": "our DFT code", "known_error": "In our tests on over 100 crystals, our DFT code's and VASP's mean charges of an element differed by 0.01 e in the median, and by about 0.3 e at most, in perchlorates, where our DFT code's match a calculation with all the electrons."}, "notes": ["A Bader charge is not an oxidation state: in a salt it's usually smaller, and in an alloy it also counts how the atoms share the space.", "Our own script averages the atoms' charges, and gives any maximum of the density on a bond between two like atoms of a non-metal or metalloid to those atoms.", "Electrons between the atoms, as in an electride, count as an atom's unless the density has a maximum there.", "The remaining notes are on the crystal's structure and ground state.", "r²SCAN puts the magnetic metals Cr, Fe and Co too low in energy beside many of their compounds, so one that has been made can seem unstable, most of all where that element is among its competing phases.", "r²SCAN can give a metal moments that are too large, or that the real one lacks, and can choose the wrong order."], "caution": "The crystal's structure or ground state is in some doubt; see the notes after the results.", "structure": {"cell": {"a": 6.119, "b": 3.077, "c": 8.095}, "sites": [["Fe", "4c", 0.1064, 0.25, 0.2277], ["Fe", "4c", 0.1125, 0.25, 0.5911], ["Ge", "4c", 0.1749, 0.25, 0.9072]], "relaxed_in": "r²SCAN", "starting_structure": "a calculated one from the Alexandria database"}, "values": {"mean_charges_e": {"Fe": 0.17, "Ge": -0.34}, "mean_basin_volumes_Å3": {"Fe": 11.4, "Ge": 15.3}}, "ground_state": {"method": "r²SCAN", "program": "our DFT code", "energy_above_hull_meV_per_atom": 87, "magnetic_order": "ferromagnetic"}, "notes_on_the_results": {"notes": ["The remaining notes are on the crystal's structure and ground state.", "The crystal's relaxation moved far from the starting structure."]}, "run_times": {"this_property": ["Our DFT code, r²SCAN single point with Bader charges (12 atoms, 528 k-points, spin-polarised): 32 s on 16 vCPUs (AMD EPYC)."]}}